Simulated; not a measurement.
{"material": "amorphous La₂Hf₂O₇", "defect": "interstitial Cl", "method": "These results are calculated by density functional theory, in the hybrid HSE06 unless a key names another functional. The film is modelled by 6 periodic cells, with no surface, which were chosen from 8 for a low energy and a wide gap. First the learned potential PET-MAD-S 1.6 quenched them from the melt at about 80 K/ps, with springs to keep hot anions from pairing. r²SCAN then aged each by keeping whichever of over 100 local disturbances lowered it, and r²SCAN+rVV10 relaxed it to zero stress. Plain r²SCAN then relaxed its atoms once more. Each site is a random hollow of a cell. The film only relaxes about the defect, and isn't melted or annealed with it, so an impurity that was there during growth may be bonded otherwise. The search can move the defect by a bond or more, and to another place at each charge. Our plane-wave PAW DFT code relaxed each charge at fixed volume and spin, first in r²SCAN (500 eV) from distorted starts and from the neighbouring charges' structures, and then in HSE06 (450 eV) from the best of those, at Γ. Spin–orbit coupling and zero-point motion are left out. Charged cells have Kumagai and Oba's correction, and vertical levels that of Gake et al., both in our own code, with the film's dielectric constants from perturbation theory in r²SCAN, at Γ in one to three of its cells.", "known_error": "In our tests, mostly on vacancies, H and main-group guests in oxides and nitrides, a site's thermodynamic level in HSE06 moved by 0.05 eV in VASP at the same structures (root mean square), by 0.2 in a cell four times as large, and by 0.2 with 60% more starts, which moved a mean of six sites by 0.1. Most hardly moved, and a few by 1 eV or more. Those starts moved HSE06's vertical levels by 0.4 eV, and formation energies in both HSE06 and r²SCAN by 0.2, apart from two sites in Si₃N₄. Where we compared them, HSE06's gaps of such cells lay from about 1.5 eV under measured ones (SiO₂ and AlN) to about 1 over (Nb₂O₅), so whether a level near an edge is in a real film's gap isn't settled.", "check_against_measurements": "In HSE06, eleven vertical levels in amorphous oxides were 0.9 eV from measured absorption, photoemission and detrapping energies (root mean square), which misses our bar of 0.6, though an absorption also has the attraction that these leave out. The error in a change was 1.2 eV, against 2.1 for predicting none. HSE06's thermodynamic levels in two silicate glasses failed against redox potentials in melts: under 80% of pairs were in order, and changes were worse than predicting none. A melt compensates each charge and these cells don't, and the errors follow the defect's charge, by about 1 eV for each unit.", "definitions": "A level is the Fermi level at which two relaxed charges are equal in energy, whatever barrier lies between them. A vertical level keeps the atoms of its first charge, and has no attraction between electron and hole. Each method's edges are its own highest filled and lowest empty levels of the same cell with nothing added. They can be tail states, and they and the film's own traps can lie on the miscoordinated atoms that a fast quench leaves. U is the level at which a charge gains an electron less that at which it loses one. It is given only at sites where every carrier is on or beside the defect, so its mean needn't be the difference of the mean levels. A carrier counts as spread if under about half of it lies in a sphere of 15 atoms' volume. So small a cell can't hold a shallow, hydrogen-like state. A state with no unpaired electron is spin-restricted. Each method has its own state of each charge, which is the lowest that it found, except that one with a spread carrier has to be 0.7 eV lower to count, and one with a carrier trapped elsewhere 0.5 eV. Charges that weren't tried can be lower, as the film itself can trap further carriers. A bond is any contact within 0.45 Å of the covalent radii's sum that no third atom bridges at over 80°. Formation energies have the Fermi level at the method's own valence edge, and exchange atoms with Cl₂ molecules. They leave out what the glass itself gained, where undoing the defect shows a gain. An atom's spin or share is that in its Voronoi cell.", "charges_tried": ["+1", "0", "−1"], "site": "2 of 6", "place_angstrom": [10.67, 5.24, 10.0], "the_host_cells_atoms_by_number_of_bonds_in_r2scan": {"Hf": {"5": 1, "6": 17, "7": 2}, "La": {"6": 1, "7": 10, "8": 9}, "O": {"3": 13, "4": 55, "5": 2}}, "structure_before_relaxing_made_from_the_r2scan_host": {"lattice_angstrom": [[11.857, -0.414, -0.099], [-0.416, 11.596, -0.217], [-0.102, -0.222, 11.508]], "positions_angstrom": {"Hf1": [1.47, 8.93, 4.31], "Hf2": [7.55, 11.41, 9.26], "Hf3": [2.29, 0.39, 5.08], "Hf4": [8.25, 9.56, 6.83], "Hf5": [4.91, 8.23, 5.99], "Hf6": [11.11, 3.63, 7.07], "Hf7": [2.68, 2.45, 7.59], "Hf8": [8.72, 3.78, 10.34], "Hf9": [5.84, 8.78, 2.05], "Hf10": [3.91, 6.33, 3.32], "Hf11": [2.47, 0.66, 10.66], "Hf12": [2.04, 5.89, 6.21], "Hf13": [1.35, 3.38, 4.1], "Hf14": [3.97, 5.89, 11.33], "Hf15": [1.48, 6.65, 9.42], "Hf16": [10.89, 9.5, 9.53], "Hf17": [10.26, 7.0, 11.41], "Hf18": [7.69, -0.51, 4.3], "Hf19": [4.22, 3.43, 1.7], "Hf20": [9.77, 8.72, 3.21], "La21": [5.21, -0.06, 6.84], "La22": [10.74, 7.18, 7.08], "La23": [10.96, 1.38, 10.07], "La24": [7.7, 6.03, 5.31], "La25": [7.95, 2.4, 7.23], "La26": [4.32, 0.1, 2.28], "La27": [1.73, 8.95, 0.97], "La28": [7.31, 5.66, 1.47], "La29": [10.96, 5.64, 3.89], "La30": [11.07, 0.12, 6.3], "La31": [4.85, 9.31, 10.22], "La32": [5.19, 2.8, 4.82], "La33": [0.51, 0.69, 2.02], "La34": [8.5, 10.74, 0.86], "La35": [9.25, 2.46, 13.62], "La36": [2.11, 9.68, 7.72], "La37": [7.42, 7.18, 9.24], "La38": [0.96, 4.46, 0.63], "La39": [5.74, 2.06, 10.44], "La40": [5.1, 4.9, 7.87], "O41": [9.47, 7.31, 1.72], "O42": [0.18, 6.56, 11.34], "O43": [2.83, 4.45, 7.37], "O44": [2.36, 5.15, 4.14], "O45": [7.68, 3.36, 12.08], "O46": [3.18, 9.29, 5.47], "O47": [6.01, 6.85, 7.01], "O48": [8.44, 7.58, 7.09], "O49": [0.46, 4.56, 5.57], "O50": [6.06, 12.42, 8.31], "O51": [9.37, 10.76, 10.06], "O52": [0.77, 7.41, 5.57], "O53": [10.29, 9.56, 7.52], "O54": [0.75, -0.14, 9.64], "O55": [4.74, 2.51, 7.17], "O56": [2.75, 0.4, 7.08], "O57": [2.85, 7.63, 10.77], "O58": [10.05, 2.2, 6.11], "O59": [8.96, -0.02, 7.62], "O60": [8.43, 0.64, 2.88], "O61": [0.64, 10.4, 5.58], "O62": [9.88, 5.11, 6.14], "O63": [6.47, 9.71, 5.75], "O64": [8.68, 4.9, 3.2], "O65": [0.57, 1.38, 4.38], "O66": [9.73, 7.69, 9.58], "O67": [5.12, 4.34, 0.11], "O68": [0.5, 8.48, 9.04], "O69": [8.51, 1.71, 10.03], "O70": [-0.65, 9.48, 0.07], "O71": [7.18, 9.48, 8.64], "O72": [-0.2, 3.97, 2.82], "O73": [-0.09, 8.36, 3.09], "O74": [9.03, 10.28, 4.98], "O75": [2.38, 5.06, 10.33], "O76": [3.85, 6.52, 5.47], "O77": [6.32, 11.29, 10.86], "O78": [8.59, 5.75, 10.93], "O79": [9.68, 7.43, 4.75], "O80": [12.14, 5.31, 7.94], "O81": [10.36, 10.38, 2.35], "O82": [3.57, -0.82, 9.81], "O83": [5.65, 10.54, 3.06], "O84": [0.52, 2.46, 7.78], "O85": [4.5, 9.31, 7.7], "O86": [6.87, 8.73, 0.28], "O87": [2.62, 2.49, 5.44], "O88": [9.87, 3.48, 8.65], "O89": [2.58, 7.15, 7.83], "O90": [4.27, 9.59, 1.01], "O91": [10.33, 0.79, 12.39], "O92": [1.82, 11.26, 0.56], "O93": [6.94, 0.99, 5.46], "O94": [1.8, 10.71, 3.19], "O95": [10.45, 3.43, 11.41], "O96": [7.0, 3.92, 9.13], "O97": [7.82, 9.27, 2.79], "O98": [5.08, 6.91, 1.48], "O99": [4.06, 1.74, 0.41], "O100": [5.15, 4.68, 3.15], "O101": [6.73, 4.14, 6.11], "O102": [5.57, 7.63, 3.92], "O103": [2.45, 2.71, 2.51], "O104": [5.44, 2.16, 2.59], "O105": [2.64, 7.91, 2.95], "O106": [3.31, 2.07, 9.43], "O107": [3.05, 5.3, 1.53], "O108": [5.27, 6.45, 9.89], "O109": [12.99, 1.82, -0.18], "O110": [3.8, 12.15, 4.46], "Cl111": [10.67, 5.24, 10.0]}}, "gap_in_hse06_ev": 5.18, "gap_in_r2scan_ev": 4.05, "levels": [{"charges": "+1/0", "above_valence_edge_in_hse06_ev": 1.23, "below_conduction_edge_in_hse06_ev": 3.96, "above_valence_edge_in_r2scan_ev": 0.28, "notes_on_hse06": ["Here the spin changes on the atoms beside the Cl, and hardly on the Cl itself."]}, {"charges": "0/−1", "above_valence_edge_in_hse06_ev": 0.38, "below_conduction_edge_in_hse06_ev": 4.8, "above_valence_edge_in_r2scan_ev": -0.2, "notes_on_hse06": ["Here the spin changes on the atoms beside the Cl, and hardly on the Cl itself."]}, {"charges": "+1/−1", "above_valence_edge_in_hse06_ev": 0.8, "below_conduction_edge_in_hse06_ev": 4.38, "above_valence_edge_in_r2scan_ev": 0.04}], "vertical_levels": [{"from_charge": "+1", "to_charge": "0", "above_valence_edge_in_hse06_ev": 4.66, "below_conduction_edge_in_hse06_ev": 0.53}, {"from_charge": "0", "to_charge": "−1", "above_valence_edge_in_hse06_ev": 2.17, "below_conduction_edge_in_hse06_ev": 3.02}], "u_by_charge_in_hse06_ev": {"0": -0.84}, "states_in_hse06": [{"charge": "+1", "unpaired_electrons": 0, "carriers": "on or beside the defect", "lowest_of_the_charges_tried_at_fermi_levels": "below 0.80 eV", "formation_energy_in_hse06_ev": 0.38, "formation_energy_in_r2scan_ev": 0.85, "correction_included_in_hse06_ev": 0.19, "bonds_of_the_added_Cl": "O at 1.68, Hf at 2.95, Hf at 3.09 Å", "new_bonds_between_anions": ["O95–Cl111 at 1.68 Å"], "other_minima": [{"uncorrected_energy_over_this_in_hse06_ev": 0.12, "unpaired_electrons": 2, "carriers": "some trapped elsewhere in the film"}], "unpaired_electrons_tried_in_either_method": [0, 2], "starts": {"HSE06": 2, "r²SCAN": 15}, "largest_force_ev_per_angstrom": 0.022, "relaxed_positions_of_atoms_that_moved_over_0.15_angstrom": {"Hf8": [8.51, 3.62, 10.33], "Hf15": [1.78, 6.69, 9.2], "Hf17": [10.27, 6.89, 11.58], "Hf20": [9.72, 8.86, 3.3], "La24": [7.86, 5.95, 5.38], "La29": [11.16, 5.91, 3.38], "La34": [8.35, 10.92, 0.89], "La35": [9.26, 2.45, 14.02], "La38": [1.19, 4.39, 0.72], "La39": [5.34, 2.0, 10.05], "O42": [-0.04, 6.37, 12.5], "O45": [7.99, 3.4, 12.28], "O55": [4.7, 2.5, 7.41], "O58": [10.05, 2.23, 5.95], "O60": [8.47, 0.64, 3.04], "O62": [9.66, 5.07, 6.6], "O68": [0.61, 8.4, 8.99], "O69": [8.51, 1.58, 10.32], "O70": [-0.46, 9.26, 0.04], "O73": [-0.11, 8.65, 3.15], "O75": [2.52, 5.12, 10.29], "O77": [6.18, 11.26, 10.74], "O79": [9.78, 7.33, 4.68], "O80": [12.31, 5.37, 7.76], "O81": [10.24, 10.36, 2.13], "O82": [3.64, -0.65, 9.76], "O88": [9.69, 3.06, 8.61], "O89": [2.82, 7.19, 7.67], "O91": [10.26, 1.0, 12.48], "O95": [10.66, 3.72, 11.0], "O102": [5.46, 7.74, 3.92], "O106": [3.02, 2.14, 9.5], "O109": [12.89, 1.73, -0.12], "Cl111": [11.37, 4.63, 9.78]}}, {"charge": "0", "unpaired_electrons": 1, "carriers": "on or beside the defect", "formation_energy_in_hse06_ev": 1.6, "formation_energy_in_r2scan_ev": 1.13, "bonds_of_the_added_Cl": "Hf at 2.52, Hf at 2.56, La at 2.94, Hf at 3.10 Å", "atoms_with_most_spin": [{"atom": "O42", "spin": 0.54, "from_the_added_atom_angstrom": 2.8, "bonds": "Hf at 2.12, La at 2.54, La at 2.69, La at 2.85 Å"}, {"atom": "O73", "spin": 0.4, "from_the_added_atom_angstrom": 4.9, "bonds": "Hf at 2.16, Hf at 2.26, La at 2.50, La at 2.90 Å"}], "other_minima": [{"uncorrected_energy_over_this_in_hse06_ev": -0.49, "unpaired_electrons": 1, "carriers": "some trapped elsewhere in the film"}], "unpaired_electrons_tried_in_either_method": [1], "starts": {"HSE06": 2, "r²SCAN": 14}, "largest_force_ev_per_angstrom": 0.025, "relaxed_positions_of_atoms_that_moved_over_0.15_angstrom": {"Hf15": [1.67, 6.66, 9.18], "Hf17": [10.15, 7.09, 11.72], "Hf20": [9.64, 8.84, 3.35], "La29": [11.02, 5.71, 3.63], "O41": [9.21, 7.45, 1.87], "O42": [-0.14, 6.61, 12.93], "O49": [0.38, 4.54, 5.43], "O62": [9.78, 5.07, 6.35], "O66": [9.53, 7.91, 9.93], "O70": [-0.4, 9.37, 0.06], "O78": [8.55, 5.73, 11.09], "O80": [12.36, 5.31, 7.61], "O88": [9.96, 3.35, 8.69], "O89": [2.71, 7.22, 7.65], "O95": [10.38, 3.27, 11.52], "Cl111": [11.32, 5.52, 10.14]}}, {"charge": "−1", "unpaired_electrons": 0, "lowest_of_the_charges_tried_at_fermi_levels": "above 0.80 eV", "formation_energy_in_hse06_ev": 1.98, "formation_energy_in_r2scan_ev": 0.92, "correction_included_in_hse06_ev": -0.06, "bonds_of_the_added_Cl": "Hf at 2.54, Hf at 2.58, Hf at 3.02, La at 3.03 Å", "unpaired_electrons_tried_in_either_method": [0], "starts": {"HSE06": 1, "r²SCAN": 9}, "largest_force_ev_per_angstrom": 0.036, "relaxed_positions_of_atoms_that_moved_over_0.15_angstrom": {"Hf12": [2.01, 5.84, 6.07], "Hf15": [1.64, 6.67, 9.16], "Hf17": [10.2, 7.0, 11.71], "Hf20": [9.71, 8.87, 3.37], "La22": [10.81, 7.13, 6.94], "La24": [7.84, 5.94, 5.37], "La28": [7.22, 5.55, 1.52], "La29": [11.08, 5.84, 3.42], "O41": [9.32, 7.42, 1.9], "O42": [-0.2, 6.39, 12.78], "O49": [0.35, 4.55, 5.42], "O62": [9.71, 5.04, 6.51], "O66": [9.52, 7.91, 9.93], "O68": [0.49, 8.42, 8.88], "O70": [-0.36, 9.29, 0.03], "O73": [-0.16, 8.65, 3.23], "O78": [8.53, 5.72, 11.1], "O80": [12.4, 5.3, 7.56], "O81": [10.29, 10.34, 2.2], "O88": [9.95, 3.21, 8.68], "O89": [2.72, 7.22, 7.66], "O95": [10.37, 3.27, 11.5], "Cl111": [11.17, 5.51, 9.9]}}]}